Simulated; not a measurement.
{"formula": "Na2AgAcCl6", "space_group": "R3", "property": "orbital make-up of the electronic states", "method": {"name": "r²SCAN+rVV10, with Löwdin's projections of the states", "program": "our DFT code", "known_error": "In our tests on 61 crystals, our DFT code and VASP agreed within 0.05 eV on a centre and 1 point on a share nine times in ten, but another choice of orbitals often changes a share by 10 to 60% of itself, and typically moves a centre by 0.1 eV, or by 0.3 for an early metal's d and 0.7 for a metal's p."}, "notes": ["Our DFT code projects the states on free atoms' orbitals, made orthogonal by Löwdin's method, and our own script averages over energy, so counts and shares are approximate.", "A shell's centre is the mean energy of the middle 80% of its filled states, over all its element's atoms, and its marks are the means around their 10% and 90% points. Its count includes its share of the bonds, so a formally empty shell has one too.", "Energies are from the valence-band top, and states are counted down to −12 eV, or −17 for Ac 6d and Cl 3p. A shell may have gaps between its marks, so its centre is a mean and needn't be a level. Weight in a distant band can pull a mark far out, and the centre too.", "The shares of the highest filled and the lowest empty state are means over any states that are degenerate with them. Those within 0.3 eV can differ, since a flatter band nearby can outweigh that state.", "The d shell of Ac is wide enough to take in part of the neighbours' states, so its weight in the filled states can be too high.", "The f shell of Ac is empty in the free atom, so its count is mixed in from other states, and its weight in the filled states depends much on the projection.", "The values leave out spin–orbit coupling.", "The remaining notes are on the crystal's structure and ground state.", "r²SCAN+rVV10 puts Cu's and Ag's filled d levels too high, so such a compound's gap is typically 1 to 2 eV too narrow, and can close."], "caution": "Some of these results are doubtful; see the notes after them.", "structure": {"cell": {"a": 7.05, "c": 18.698}, "sites": [["Na", "3a", 0, 0, 0], ["Na", "3a", 0, 0, 0.5007], ["Ag", "3a", 0, 0, 0.2078], ["Ac", "3a", 0, 0, 0.704], ["Cl", "9b", 0.0203, 0.7147, 0.1009], ["Cl", "9b", 0.0243, 0.3611, 0.2655]], "relaxed_in": "r²SCAN+rVV10", "starting_structure": "a calculated one from the Alexandria database"}, "values": {"filled_shells": {"Ag 4d": {"electrons_per_atom": 9.9, "centre_eV": -1.19, "lower_mark_eV": -2.9, "upper_mark_eV": -0.1}, "Ac 6d": {"electrons_per_atom": 1.6, "centre_eV": null, "lower_mark_eV": null, "upper_mark_eV": -1.5}, "Ac 5f": {"electrons_per_atom": 0.4, "centre_eV": -2.03, "lower_mark_eV": -3.0, "upper_mark_eV": -0.8}, "Cl 3p": {"electrons_per_atom": 5.5, "centre_eV": -2.17, "lower_mark_eV": -3.2, "upper_mark_eV": -1.1}}, "shares_within_0.3_eV_of_the_valence_band_top_percent": {"Ag 4d": 57, "Cl 3p": 39, "Ac 6d": 2, "Ac 5f": 1, "the rest": 2}, "shares_within_0.3_eV_of_the_conduction_band_bottom_percent": {"Cl 3p": 5, "Ac 6d": 1, "Ac 5f": 1, "the rest": 93}, "shares_of_the_highest_filled_state_percent": {"Ag 4d": 54, "Cl 3p": 43, "Ac 5f": 1, "the rest": 1}, "shares_of_the_lowest_empty_state_percent": {"Cl 3p": 3, "Ac 5f": 1, "the rest": 96}}, "ground_state": {"method": "r²SCAN+rVV10", "program": "our DFT code", "energy_above_hull_meV_per_atom": 94, "magnetic_order": "none"}, "notes_on_the_results": {"notes": ["Part of Ac 6d lies far down, among the s bands, which pull its lower mark down to −14.3 eV, and can pull its centre too, which comes out at −4.82 eV, so neither is given as a value.", "The rest of the states lies in shells that aren't named, such as most elements' outer s, or in no orbital, as between the atoms. At the conduction-band bottom it is so large that the named shells are a poor description. Most metals' empty p shells aren't projected on, so their neighbours' counts and shares take in part of that weight."]}, "run_times": {"this_property": ["Our DFT code, r²SCAN+rVV10 single point with density of states (10 atoms, 5×5×5 k-mesh, 10×10×10 k-mesh for the density of states): 27 s on 16 vCPUs (AMD EPYC)."]}}